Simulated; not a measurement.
{"material": "Bi(0001) on Sc-ended ScB₂(0001) (aluminium diboride structure)", "family": "metal films on borides", "design": {"metal": "Bi(0001)", "substrate": "ScB2(0001):Sc"}, "interface": "Bi(0001) on Sc-ended ScB₂(0001) (aluminium diboride structure)", "metal_structure": "α-arsenic", "model": "A clean film on a clean face, at 0 K. It is strained to a common cell with at least six of its atoms to a layer, and never to a smaller one or a multiple of that, even where the two lattices match, so it usually meets the face at many different sites. The work of adhesion is the work to part them, or twice the metal's surface energy if that is less. The contact angle follows from it by the Young–Dupré equation.", "method": "r²SCAN+rVV10 with PAW at 450 eV, in the DFT code. The learned potential PET-MAD searched for the face's reconstruction and the film's placing, and DFT relaxed the lowest that it found, with the ceramic's lower half held and the film's outer layers rigid. There is no dipole correction. The metal's surface energy is for the film's own strain, by r²SCAN+rVV10, with its own PAW datasets and a smooth cutoff centred on 330 eV. The crystal was strained in the plane as the film is, and its planes' spacing was relaxed. A slab of eight such planes, with one cell in the plane and so no room to reconstruct, was relaxed, and counted from that crystal. With no strain that method gives 0.31 J/m², against 0.31 at 450 eV in the DFT code. Each material's crystal, the ceramic's surface energy and an insulator's band edges were calculated once beforehand, and aren't among this design's timed runs. The crystals and edges are from the DFT code, and a surface energy whose method isn't given above is from the DFT code.", "check_against_measurements": {"summary": "The work of adhesion was compared with published wetting, mostly read at second hand (Samsonov 1973, Passerone 2006 and 2007, and others). Nearly all is of liquid drops, whose works were divided by 0.78, the median ratio of the liquids' measured tensions to the calculated surface energies. On 18 pairs, changes were 1.21 J/m² off, against 1.36 for predicting none. All 18 were calculated to wet fully, though 13 were measured at over 90°, perhaps on oxidised faces. Each value is then twice the metal's surface energy, whatever the substrate. With one disputed pair, Cu on TiB₂, the method is no better than predicting no change. The height is unchecked. Those pairs are all on TiB₂, ZrB₂ and HfB₂, so the other borides are unchecked, as are films of Sb, Bi and compounds.", "properties": {"work of adhesion": {"bar": "missed, with an error in a change of 1.21 J/m² where at most 0.45 was allowed, and 55% of signs right where 80% were needed", "least_change_taken_as_resolved": "1.3 J/m²"}}}, "warnings": ["This face's ending names its highest atoms, or an ionic crystal's highest cation, which needn't make up its whole outer plane.", "There is no spin–orbit coupling, which weakens the bonds of metallic bismuth, and lowers the conduction edge of a compound of lead or bismuth."], "caution": "Some of these results are doubtful; see the notes after them.", "work_of_adhesion_J_per_m2": 0.46, "work_to_part_J_per_m2": 1.3, "work_to_part_before_sides_relax_J_per_m2": 1.43, "work_to_part_by_PET_MAD_J_per_m2": 1.23, "given_back_as_sides_relax_J_per_m2": {"film": 0.09, "ceramic": 0.04}, "contact_angle_degrees": 0, "metal_surface_energy_J_per_m2": 0.23, "ceramic_surface_energy_mean_of_both_faces_J_per_m2": 3.67, "first_layer_above_highest_ceramic_atom_angstrom": 2.54, "first_layer_to_nearest_ceramic_atom": {"Bi–B": {"least_angstrom": 4.28, "mean_angstrom": 4.4, "film_atoms": 7, "film_atoms_near_the_least": 7, "near_means_within_angstrom": 0.35}, "Bi–Sc": {"least_angstrom": 2.86, "mean_angstrom": 2.96, "film_atoms": 7, "film_atoms_near_the_least": 7, "near_means_within_angstrom": 0.35}}, "in_the_top_angstrom_of_a_cell_of_the_bare_face": "1 Sc", "area_angstrom2": 111.0, "film_principal_strains": [-0.0536, -0.0536], "angle_as_laid_between_film_shortest_in_plane_bond_and_face_shortest_repeat_degrees": 5.2, "k_mesh": [3, 3, 1], "crystals": ["ScB₂ is indexed in P6/mmm, with a = 3.139 Å, c = 3.518 Å, as DFT relaxed it. It started from the Crystallography Open Database's entry 1510831, which PET-MAD relaxed first.", "Bi is indexed in R-3m, with a = 4.521 Å, c = 12.034 Å, as DFT relaxed it. It started from the Crystallography Open Database's entry 9009658, which PET-MAD relaxed first."], "structure_relaxed_by_PET_MAD": {"cell_angstrom": [[-10.988, 2.719, 0.0], [3.139, -10.875, 0.0], [0.0, 0.0, 32.47]], "elements": ["B", "B", "B", "B", "B", "B", "B", "B", "B", "B", "B", "B", "B", "B", "B", "B", "B", "B", "B", "B", "B", "B", "B", "B", "B", "B", "Sc", "Sc", "Sc", "Sc", "Sc", "Sc", "Sc", "Sc", "Sc", "Sc", "Sc", "Sc", "Sc", "B", "B", "B", "B", "B", "B", "B", "B", "B", "B", "B", "B", "B", "B", "B", "B", "B", "B", "B", "B", "B", "B", "B", "B", "B", "B", "Sc", "Sc", "Sc", "Sc", "Sc", "Sc", "Sc", "Sc", "Sc", "Sc", "Sc", "Sc", "Sc", "B", "B", "B", "B", "B", "B", "B", "B", "B", "B", "B", "B", "B", "B", "B", "B", "B", "B", "B", "B", "B", "B", "B", "B", "B", "B", "Sc", "Sc", "Sc", "Sc", "Sc", "Sc", "Sc", "Sc", "Sc", "Sc", "Sc", "Sc", "Sc", "Bi", "Bi", "Bi", "Bi", "Bi", "Bi", "Bi", "Bi", "Bi", "Bi", "Bi", "Bi", "Bi", "Bi", "Bi", "Bi", "Bi", "Bi", "Bi", "Bi", "Bi", "Bi", "Bi", "Bi", "Bi", "Bi", "Bi", "Bi", "Bi", "Bi", "Bi", "Bi", "Bi", "Bi", "Bi", "Bi", "Bi", "Bi", "Bi", "Bi", "Bi", "Bi"], "positions_angstrom": [[-4.713, -6.345, 5.5], [-6.283, -3.626, 5.5], [-7.852, -0.907, 5.5], [-9.422, 1.812, 5.5], [-1.574, -6.345, 5.5], [-3.143, -3.626, 5.5], [-4.713, -0.907, 5.5], [-3.143, -9.064, 5.5], [1.566, -6.345, 5.5], [-0.004, -3.626, 5.5], [-1.574, -0.907, 5.5], [-0.004, -9.064, 5.5], [-7.852, -6.345, 5.5], [-3.14, -7.254, 5.5], [-4.71, -4.535, 5.5], [-6.279, -1.816, 5.5], [-7.849, 0.903, 5.5], [-0.0, -7.254, 5.5], [-1.57, -4.535, 5.5], [-3.14, -1.816, 5.5], [-4.71, 0.903, 5.5], [-7.849, -4.535, 5.5], [-9.419, -1.816, 5.5], [-0.0, -1.816, 5.5], [1.569, -9.973, 5.5], [-6.279, -7.254, 5.5], [-4.711, -8.158, 7.097], [-6.28, -5.439, 7.097], [-7.85, -2.72, 7.097], [-9.42, -0.002, 7.097], [-1.571, -8.158, 7.097], [-3.141, -5.439, 7.097], [-4.711, -2.72, 7.097], [-6.28, -0.002, 7.097], [1.568, -8.158, 7.097], [-0.002, -5.439, 7.097], [-1.571, -2.72, 7.097], [-3.141, -0.002, 7.097], [-0.002, -0.002, 7.097], [-4.709, -6.344, 8.917], [-6.279, -3.625, 8.917], [-7.849, -0.906, 8.917], [-9.418, 1.812, 8.917], [-1.57, -6.344, 8.917], [-3.139, -3.625, 8.917], [-4.709, -0.906, 8.917], [-3.139, -9.063, 8.917], [1.57, -6.344, 8.917], [-0.0, -3.625, 8.917], [-1.57, -0.906, 8.917], [-0.0, -9.063, 8.917], [-7.849, -6.344, 8.917], [-3.139, -7.25, 8.917], [-4.709, -4.531, 8.917], [-6.279, -1.812, 8.917], [-7.849, 0.906, 8.917], [-0.0, -7.25, 8.917], [-1.57, -4.531, 8.917], [-3.139, -1.812, 8.917], [-4.709, 0.906, 8.917], [-7.849, -4.531, 8.917], [-9.418, -1.812, 8.917], [-0.0, -1.812, 8.917], [1.57, -9.969, 8.917], [-6.279, -7.25, 8.917], [-4.711, -8.142, 10.661], [-6.283, -5.431, 10.681], [-7.852, -2.727, 10.671], [-9.429, 0.002, 10.66], [-1.56, -8.148, 10.672], [-3.139, -5.429, 10.679], [-4.706, -2.722, 10.676], [-6.273, -0.0, 10.657], [1.57, -8.154, 10.688], [-0.005, -5.438, 10.678], [-1.576, -2.715, 10.679], [-3.132, 0.004, 10.678], [-0.009, 0.012, 10.676], [-4.709, -6.333, 12.469], [-6.285, -3.63, 12.481], [-7.856, -0.913, 12.409], [-9.426, 1.826, 12.426], [-1.566, -6.341, 12.482], [-3.142, -3.624, 12.488], [-4.703, -0.914, 12.452], [-3.13, -9.057, 12.415], [1.563, -6.35, 12.49], [-0.012, -3.623, 12.462], [-1.572, -0.899, 12.488], [0.008, -9.062, 12.491], [-7.853, -6.338, 12.504], [-3.13, -7.239, 12.452], [-4.708, -4.53, 12.494], [-6.278, -1.825, 12.439], [-7.849, 0.911, 12.392], [0.002, -7.25, 12.492], [-1.573, -4.529, 12.494], [-3.138, -1.816, 12.487], [-4.698, 0.904, 12.442], [-7.852, -4.533, 12.493], [-9.43, -1.817, 12.446], [-0.012, -1.805, 12.456], [1.572, -9.967, 12.496], [-6.28, -7.238, 12.462], [-4.694, -8.181, 14.082], [-6.266, -5.44, 14.215], [-7.857, -2.669, 14.148], [-9.395, 0.021, 14.073], [-1.595, -8.181, 14.16], [-3.136, -5.45, 14.197], [-4.732, -2.703, 14.186], [-6.303, 0.008, 14.056], [1.565, -8.15, 14.258], [0.006, -5.416, 14.199], [-1.558, -2.704, 14.197], [-3.166, -0.006, 14.194], [3.18, -10.891, 14.187], [-6.85, -11.342, 16.852], [-7.562, -3.966, 16.829], [-9.357, -7.782, 16.822], [-14.272, -0.819, 16.89], [-11.759, -4.326, 16.841], [-13.594, -8.174, 16.868], [-5.154, -7.428, 16.835], [-7.158, -8.85, 18.682], [-4.604, -12.392, 18.712], [-9.541, -5.362, 18.711], [-11.363, -9.194, 18.644], [-11.986, -1.866, 18.622], [-13.809, -5.695, 18.674], [-5.328, -5.007, 18.622], [-4.867, -9.876, 21.346], [-5.54, -2.496, 21.346], [-7.334, -6.38, 21.346], [-9.127, -10.265, 21.346], [-9.8, -2.885, 21.346], [-11.594, -6.769, 21.346], [-14.061, -3.273, 21.346], [-6.885, -11.3, 22.958], [-7.558, -3.921, 22.958], [-9.352, -7.805, 22.958], [-14.285, -0.813, 22.958], [-11.818, -4.309, 22.958], [-13.612, -8.193, 22.958], [-5.091, -7.416, 22.958], [-7.109, -8.84, 25.357], [-4.643, -12.336, 25.357], [-9.576, -5.345, 25.357], [-11.37, -9.229, 25.357], [-12.043, -1.849, 25.357], [-13.837, -5.733, 25.357], [-5.315, -4.956, 25.357], [-4.867, -9.876, 26.97], [-5.54, -2.496, 26.97], [-7.334, -6.38, 26.97], [-9.127, -10.265, 26.97], [-9.8, -2.885, 26.97], [-11.594, -6.769, 26.97], [-14.061, -3.273, 26.97]]}, "structure_relaxed_by_DFT": {"cell_angstrom": [[-10.988, 2.719, 0.0], [3.139, -10.875, 0.0], [0.0, 0.0, 32.47]], "elements": ["B", "B", "B", "B", "B", "B", "B", "B", "B", "B", "B", "B", "B", "B", "B", "B", "B", "B", "B", "B", "B", "B", "B", "B", "B", "B", "Sc", "Sc", "Sc", "Sc", "Sc", "Sc", "Sc", "Sc", "Sc", "Sc", "Sc", "Sc", "Sc", "B", "B", "B", "B", "B", "B", "B", "B", "B", "B", "B", "B", "B", "B", "B", "B", "B", "B", "B", "B", "B", "B", "B", "B", "B", "B", "Sc", "Sc", "Sc", "Sc", "Sc", "Sc", "Sc", "Sc", "Sc", "Sc", "Sc", "Sc", "Sc", "B", "B", "B", "B", "B", "B", "B", "B", "B", "B", "B", "B", "B", "B", "B", "B", "B", "B", "B", "B", "B", "B", "B", "B", "B", "B", "Sc", "Sc", "Sc", "Sc", "Sc", "Sc", "Sc", "Sc", "Sc", "Sc", "Sc", "Sc", "Sc", "Bi", "Bi", "Bi", "Bi", "Bi", "Bi", "Bi", "Bi", "Bi", "Bi", "Bi", "Bi", "Bi", "Bi", "Bi", "Bi", "Bi", "Bi", "Bi", "Bi", "Bi", "Bi", "Bi", "Bi", "Bi", "Bi", "Bi", "Bi", "Bi", "Bi", "Bi", "Bi", "Bi", "Bi", "Bi", "Bi", "Bi", "Bi", "Bi", "Bi", "Bi", "Bi"], "positions_angstrom": [[-4.713, -6.345, 5.5], [-6.283, -3.626, 5.5], [-7.852, -0.907, 5.5], [-9.422, 1.812, 5.5], [-1.574, -6.345, 5.5], [-3.143, -3.626, 5.5], [-4.713, -0.907, 5.5], [-3.143, -9.064, 5.5], [1.566, -6.345, 5.5], [-0.004, -3.626, 5.5], [-1.574, -0.907, 5.5], [-0.004, -9.064, 5.5], [-7.852, -6.345, 5.5], [-3.14, -7.254, 5.5], [-4.71, -4.535, 5.5], [-6.279, -1.816, 5.5], [-7.849, 0.903, 5.5], [-0.0, -7.254, 5.5], [-1.57, -4.535, 5.5], [-3.14, -1.816, 5.5], [-4.71, 0.903, 5.5], [-7.849, -4.535, 5.5], [-9.419, -1.816, 5.5], [-0.0, -1.816, 5.5], [1.569, -9.973, 5.5], [-6.279, -7.254, 5.5], [-4.711, -8.158, 7.097], [-6.28, -5.439, 7.097], [-7.85, -2.72, 7.097], [-9.42, -0.002, 7.097], [-1.571, -8.158, 7.097], [-3.141, -5.439, 7.097], [-4.711, -2.72, 7.097], [-6.28, -0.002, 7.097], [1.568, -8.158, 7.097], [-0.002, -5.439, 7.097], [-1.571, -2.72, 7.097], [-3.141, -0.002, 7.097], [-0.002, -0.002, 7.097], [-4.709, -6.344, 8.917], [-6.279, -3.625, 8.917], [-7.849, -0.906, 8.917], [-9.418, 1.812, 8.917], [-1.57, -6.344, 8.917], [-3.139, -3.625, 8.917], [-4.709, -0.906, 8.917], [-3.139, -9.063, 8.917], [1.57, -6.344, 8.917], [0.0, -3.625, 8.917], [-1.57, -0.906, 8.917], [0.0, -9.063, 8.917], [-7.849, -6.344, 8.917], [-3.139, -7.25, 8.917], [-4.709, -4.531, 8.917], [-6.279, -1.812, 8.917], [-7.849, 0.906, 8.917], [0.0, -7.25, 8.917], [-1.57, -4.531, 8.917], [-3.139, -1.812, 8.917], [-4.709, 0.906, 8.917], [-7.849, -4.531, 8.917], [-9.418, -1.812, 8.917], [0.0, -1.812, 8.917], [1.57, -9.969, 8.917], [-6.279, -7.25, 8.917], [-4.709, -8.148, 10.646], [-6.282, -5.436, 10.671], [-7.852, -2.731, 10.658], [-9.426, -0.002, 10.644], [-1.56, -8.155, 10.66], [-3.138, -5.435, 10.668], [-4.706, -2.725, 10.664], [-6.272, -0.004, 10.639], [1.571, -8.159, 10.679], [-0.003, -5.443, 10.668], [-1.573, -2.72, 10.667], [-3.132, -0.0, 10.667], [-0.006, 0.007, 10.665], [-4.709, -6.338, 12.453], [-6.283, -3.632, 12.462], [-7.852, -0.913, 12.406], [-9.42, 1.821, 12.422], [-1.564, -6.347, 12.466], [-3.138, -3.627, 12.479], [-4.701, -0.913, 12.438], [-3.132, -9.062, 12.413], [1.567, -6.351, 12.476], [-0.007, -3.628, 12.446], [-1.568, -0.902, 12.47], [0.008, -9.066, 12.477], [-7.85, -6.34, 12.487], [-3.134, -7.246, 12.447], [-4.709, -4.532, 12.48], [-6.279, -1.823, 12.43], [-7.849, 0.909, 12.389], [0.001, -7.254, 12.483], [-1.571, -4.533, 12.477], [-3.135, -1.816, 12.474], [-4.698, 0.902, 12.433], [-7.852, -4.534, 12.483], [-9.428, -1.821, 12.436], [-0.007, -1.808, 12.448], [1.572, -9.968, 12.488], [-6.281, -7.24, 12.452], [-4.697, -8.18, 14.058], [-6.264, -5.442, 14.197], [-7.858, -2.679, 14.128], [-9.398, 0.011, 14.039], [-1.592, -8.186, 14.137], [-3.136, -5.456, 14.169], [-4.73, -2.709, 14.147], [-6.297, -0.0, 14.019], [1.566, -8.155, 14.244], [0.004, -5.419, 14.175], [-1.552, -2.71, 14.171], [-3.165, -0.016, 14.174], [3.175, -10.887, 14.169], [-6.898, -11.281, 16.802], [-7.577, -4.001, 16.771], [-9.37, -7.749, 16.76], [-14.299, -0.813, 16.753], [-11.72, -4.311, 16.767], [-13.588, -8.209, 16.821], [-5.124, -7.39, 16.806], [-7.175, -8.775, 18.673], [-4.661, -12.415, 18.65], [-9.545, -5.358, 18.736], [-11.348, -9.209, 18.614], [-12.033, -1.845, 18.555], [-13.759, -5.702, 18.613], [-5.335, -4.973, 18.622], [-4.864, -9.878, 21.268], [-5.537, -2.499, 21.268], [-7.331, -6.383, 21.268], [-9.125, -10.267, 21.268], [-9.798, -2.887, 21.268], [-11.592, -6.771, 21.268], [-14.058, -3.276, 21.268], [-6.882, -11.303, 22.881], [-7.555, -3.923, 22.881], [-9.349, -7.807, 22.881], [-14.282, -0.816, 22.881], [-11.816, -4.312, 22.881], [-13.61, -8.196, 22.881], [-5.088, -7.419, 22.881], [-7.107, -8.843, 25.279], [-4.64, -12.338, 25.279], [-9.573, -5.347, 25.279], [-11.367, -9.231, 25.279], [-12.04, -1.852, 25.279], [-13.834, -5.736, 25.279], [-5.313, -4.959, 25.279], [-4.864, -9.878, 26.892], [-5.537, -2.499, 26.892], [-7.331, -6.383, 26.892], [-9.125, -10.267, 26.892], [-9.798, -2.887, 26.892], [-11.592, -6.771, 26.892], [-14.058, -3.276, 26.892]]}, "work_of_adhesion_is_capped": "The calculated work to part is larger than the metal's own work of cohesion, so the work of adhesion is the latter. The work to part is the interface's, and a margin of under about 0.1 J/m² doesn't settle which would break first.", "notes_on_the_results": {"warnings": ["To fit the cell, the film's area is reduced by over 5%. The metal's surface energy is that strained film's. The comparison with measurements used unstrained ones, so it doesn't test this one.", "The work to part, the contact angle and any cap on the work of adhesion are the strained film's too. A thick film or a drop would shed the strain, and its values would need a less strained cell."]}, "run_times": ["search of a film's placings with PET-MAD (159 atoms): 56 s on 16 vCPUs (AMD EPYC).", "r²SCAN+rVV10 relaxation of a slab, 5 runs (42 to 159 atoms): 89 to 347 s each on 16 vCPUs (AMD EPYC).", "r²SCAN+rVV10 relaxation of a metal's crystal and slab, 2 runs (2 to 8 atoms): 14 to 65 s each on 16 vCPUs (AMD EPYC, Intel Xeon)."]}